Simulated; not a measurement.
{"formula": "La2ZnScSe5", "space_group": "Cmc2_1", "property": "relaxed structure and formation energy", "method": {"name": "r²SCAN", "program": "dft", "known_error": "On compounds other than oxides and halides in our tests, it missed measured formation enthalpies by 0.06 eV per atom and volumes by 1.6% on average. Its competing phases and elements may have used any of our builds. Put on one zero, their energies agreed within 0.13 meV per atom in nine of ten, but about one magnetic run in fifty ended in another state."}, "notes": ["A learned potential took the relaxation's first steps, and DFT finished it. No distortion of lower symmetry was looked for, except any that an order of spins or orbitals brings, so the crystal may be unstable against one.", "The hull is built from a list of measured and predicted phases of these elements, in the same method. Most of those were relaxed by a learned potential and then loosely by DFT, which in a few left the potential's cell as it was.", "In our tests the cohesive energies of 22 transition metals missed by 0.4 eV per atom on average, and a compound carries its elements' errors in proportion.", "The states at the Fermi level are averaged over about 0.1 eV.", "A label such as La1 counts that element's sites, in the structure's order.", "Our list of phases has no other structure of this formula, so none was compared."], "structure": {"cell": {"a": 4.049, "b": 17.654, "c": 12.353}, "sites": [["La", "4a", 0, 0.1176, 0], ["La", "4a", 0, 0.1319, 0.3749], ["Zn", "4a", 0, 0.4445, 0.2405], ["Sc", "4a", 0, 0.1997, 0.6714], ["Se", "4a", 0, 0.0471, 0.6349], ["Se", "4a", 0, 0.2906, 0.0228], ["Se", "4a", 0, 0.3101, 0.3249], ["Se", "4a", 0, 0.353, 0.6836], ["Se", "4a", 0, 0.4964, 0.9143]], "relaxed_in": "r²SCAN", "before_relaxation": {"source": "a calculated one from the Alexandria database", "space_group": "Cmc2_1", "cell": {"a": 4.057, "b": 17.736, "c": 12.339}, "sites": [["La", "4a", 0, 0.1176, 0], ["La", "4a", 0, 0.1315, 0.376], ["Zn", "4a", 0, 0.4434, 0.2388], ["Sc", "4a", 0, 0.2003, 0.6722], ["Se", "4a", 0, 0.0481, 0.6302], ["Se", "4a", 0, 0.2899, 0.0226], ["Se", "4a", 0, 0.3094, 0.3268], ["Se", "4a", 0, 0.3537, 0.6843], ["Se", "4a", 0, 0.4969, 0.9145]]}}, "values": {"formation_energy_eV_per_atom": -1.899, "energy_above_hull_meV_per_atom": 61, "cohesive_energy_eV_per_atom": 4.79, "band_gap_eV": 0.0, "states_at_fermi_level_per_eV_per_atom": 0.24, "unenhanced_sommerfeld_coefficient_mJ_per_K2_per_mol_of_atoms": 0.56, "density_g_per_cm3": 5.89, "volume_Å3_per_atom": 24.52, "magnetic_order": "none", "dimensions_of_bonding": 3, "is_polar": true, "nearest_neighbours_Å": {"Zn–Se": 2.39, "Sc–Se": 2.71, "La–Se": 3.05}, "neighbours": {"La1 and La2": "8 Se at 3.05 to 3.54 Å", "Zn": "4 Se (1 at 2.39, 2 at 2.41 and 1 at 2.59 Å) [ZnSe₄, with angles of 92, 106, 114 and 117°]", "Sc": "6 Se at 2.71 to 2.78 Å [ScSe₆ octahedron, angles 86 to 95°]", "Se1": "2 Zn at 2.41 Å (114° apart), 1 Sc at 2.73 Å and 2 La at 3.35 and 3.54 Å", "Se2": "2 Sc at 2.74 Å (95° apart) and 3 La (2 at 3.05 and 1 at 3.07 Å)", "Se3": "1 Zn at 2.59 Å, 2 Sc at 2.78 Å and 3 La (1 at 3.21 and 2 at 3.23 Å)", "Se4": "1 Sc at 2.71 Å and 4 La (2 at 3.08 and 2 at 3.12 Å)", "Se5": "1 Zn at 2.39 Å and 4 La (2 at 3.08 and 2 at 3.13 Å)"}, "shortest_distances_of_other_pairs_Å": {"Zn–Sc": 3.36, "La–Sc": 3.85, "La–Zn": 3.95}, "lowest_mixture_of_other_formulas": [{"formula": "La3ScSe6", "space_group": "Pnnm", "share_of_atoms": 0.536, "formation_energy_eV_per_atom": -2.268, "structure_is_by_analogy": true}, {"formula": "LaScSe3", "space_group": "Pnma", "share_of_atoms": 0.287, "formation_energy_eV_per_atom": -2.178, "structure_is_from": "our own calculations"}, {"formula": "ZnSe", "space_group": "F-43m", "share_of_atoms": 0.123, "formation_energy_eV_per_atom": -0.851, "structure_is_from": "the Materials Project"}, {"formula": "LaZn13", "space_group": "Fm-3c", "share_of_atoms": 0.054, "formation_energy_eV_per_atom": -0.249, "structure_is_from": "the Materials Project"}], "energy_above_that_mixture_meV_per_atom": 61}, "notes_on_the_results": {"notes": ["Through its 8 Se, La1 shares faces with 3 La, edges with 3 La, 2 Zn and 3 Sc, and corners with 4 La, 2 Zn and 3 Sc. Through its 8 Se, La2 shares faces with 3 La and 1 Sc, edges with 3 La and 2 Sc, and corners with 4 La, 5 Zn and 2 Sc. Through its 4 Se, Zn shares edges with 2 La and 2 Sc, and corners with 7 La and 2 Zn (Zn–Se–Zn 114°). Through its 6 Se, Sc shares a face with 1 La, edges with 5 La, 2 Zn and 2 Sc, and corners with 5 La.", "The formation energy is relative to double hcp La, hcp Zn, hcp Sc (ferromagnetic in r²SCAN, unlike the real metal; the moments lower that metal by about 40 meV per Sc atom) and trigonal Se.", "No lower state came from starting with parallel or opposed spins.", "Its electrons could fill whole bands, but these overlap the next by at least 1.05 eV."]}, "run_times": {"relaxation_and_ground_state": ["The learned potential PET-MAD, first guess at the structure, which DFT may not use (18 atoms): 18 s on 4 vCPUs (AMD EPYC).", "r²SCAN single point, 2 runs (18 atoms): 24 s (24 k-points, spin-polarised) and 25 s (80 k-points, light settings) on 4 vCPUs (AMD EPYC).", "r²SCAN single point, 8 runs: from 29 s (18 atoms, 80 k-points, spin-polarised, light settings) to 48 s (36 atoms, 40 k-points, spin-polarised, light settings) on 16 vCPUs, summing to 5.2 min.", "r²SCAN relaxation (18 atoms, 120 k-points, 6 steps): 65 s on 16 vCPUs (Intel Xeon).", "r²SCAN single point with band energies (18 atoms, 120 k-points, bands at 118 k-points): 91 s on 16 vCPUs (Intel Xeon).", "Together these used 2.1 vCPU-hours."]}}